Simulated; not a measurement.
{"formula": "SrHfO3", "space_group": "Imma", "property": "orbital make-up of the electronic states", "method": {"name": "r²SCAN, with Löwdin's projections of the states", "program": "our DFT code", "known_error": "In our tests on 61 crystals, our DFT code and VASP agreed within 0.05 eV on a centre and 1 point on a share nine times in ten, but another choice of orbitals often changes a share by 10 to 60% of itself, and typically moves a centre by 0.1 eV, or by 0.3 for an early metal's d and 0.7 for a metal's p."}, "notes": ["Our DFT code projects the states on free atoms' orbitals, made orthogonal by Löwdin's method, and our own script averages over energy, so counts and shares are approximate.", "A shell's centre is the mean energy of the middle 80% of its filled states, over all its element's atoms, and its marks are the means around their 10% and 90% points. Its count includes its share of the bonds, so a formally empty shell has one too.", "What a shell has below the lowest energy that is counted, as in the 2s bands of N, O and F, is left out, so its count can be short.", "Energies are from the valence-band top, and states are counted down to −12 eV. A shell may have gaps between its marks, so its centre is a mean and needn't be a level. Weight in a distant band can pull a mark far out, and the centre too.", "The shares of the highest filled and the lowest empty state are means over any states that are degenerate with them. Those within 0.3 eV can differ, since a flatter band nearby can outweigh that state.", "The rest of the states lies in shells that aren't named, such as most elements' outer s, or in no orbital, as between the atoms. Most metals' empty p shells aren't projected on, so their neighbours' counts and shares take in part of that weight.", "The empty d shell of Sr is projected on for the shares, and not for the counts.", "The d shell of Sr is wide enough to take in part of the neighbours' states, so its weight in the filled states can be too high.", "These states are calculated without spin–orbit coupling, which would split Hf 5d.", "The remaining notes are on the crystal's structure and ground state.", "The gap in r²SCAN is typically 20 to 30% too narrow, by our tests."], "structure": {"cell": {"a": 5.791, "b": 8.135, "c": 5.809}, "sites": [["Sr", "4e", 0, 0.25, 0.4912], ["Hf", "4a", 0, 0, 0], ["O", "4e", 0, 0.25, 0.9233], ["O", "8g", 0.25, 0.0417, 0.25]], "relaxed_in": "r²SCAN", "starting_structure": "a calculated one from the Materials Project"}, "values": {"filled_shells": {"Hf 5d": {"electrons_per_atom": 1.8, "centre_eV": -2.72, "lower_mark_eV": -3.7, "upper_mark_eV": -1.4}, "O 2p": {"electrons_per_atom": 5.1, "centre_eV": -1.67, "lower_mark_eV": -3.4, "upper_mark_eV": -0.3}}, "shares_within_0.3_eV_of_the_valence_band_top_percent": {"O 2p": 95, "Sr 4d": 2, "Hf 5d": 1, "the rest": 2}, "shares_within_0.3_eV_of_the_conduction_band_bottom_percent": {"Hf 5d": 83, "Sr 4d": 12, "O 2p": 3, "the rest": 2}, "shares_of_the_highest_filled_state_percent": {"O 2p": 96, "Sr 4d": 3, "the rest": 1}, "shares_of_the_lowest_empty_state_percent": {"Hf 5d": 82, "Sr 4d": 13, "O 2p": 2, "the rest": 3}}, "ground_state": {"method": "r²SCAN", "program": "our DFT code", "energy_above_hull_meV_per_atom": 0, "magnetic_order": "none"}, "run_times": {"this_property": ["Our DFT code, r²SCAN single point with density of states, 2 runs (10 atoms, 6×6×6 k-mesh, 14×14×14 k-mesh for the density of states): 24 to 25 s each on 16 vCPUs (AMD EPYC).", "Of these, the runs added for the analysis of the shells (methods run: r²SCAN) used 6.4 vCPU-minutes.", "Of these, the runs added for the analysis of the band edges (methods run: r²SCAN) used 6.7 vCPU-minutes.", "A calculation may also rest on runs that weren't added for it."]}}